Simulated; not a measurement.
{"formula": "LiSrAl3N4", "space_group": "P-1", "property": "the band gap in LAK, TASK, mTASK or HLE17, semilocal stand-ins for a hybrid", "method": {"name": "a meta-GGA made for gaps, starting from the crystal as relaxed in r²SCAN", "program": "VASP 6.6.1", "settings": {"functional": "HLE17"}, "run_in": "HLE17", "in_general": "Each meta-GGA is self-consistent on the ground state's structure and magnetic order, without spin–orbit coupling. Against measured gaps, our mean signed errors for s–p semiconductors and for insulators over 4.5 eV were: TASK +0.1 and −0.5 eV, mTASK +0.4 and +0.5, LAK −0.2 and −2.4, HLE17 −0.3 and −1.7, and r²SCAN −0.6 and −2.5. All were low for oxides with empty d shells, and TASK averaged −0.7 in oxides and fluorides. VASP gives the levels, and our own scripts find the band edges. Any check in GPAW calls Libxc through a wrapper of our own for LAK and HLE17, and makes some of its PAW files afresh.", "caveats": ["HLE17's authors scaled its exchange and correlation empirically, partly to match semiconductors' measured band gaps, and this crystal may have been among those used."]}, "structure": {"cell": {"a": 5.838, "b": 7.473, "c": 9.917, "alpha": 83.63, "beta": 76.83, "gamma": 79.59}, "sites": [["Li", "2i", 0.0313, 0.1738, 0.3881], ["Li", "2i", 0.2897, 0.3203, 0.8552], ["Sr", "2i", 0.4762, 0.1159, 0.1283], ["Sr", "2i", 0.4957, 0.366, 0.3727], ["Al", "2i", 0.031, 0.939, 0.1244], ["Al", "2i", 0.0524, 0.4543, 0.6232], ["Al", "2i", 0.0635, 0.7035, 0.8669], ["Al", "2i", 0.3216, 0.057, 0.6003], ["Al", "2i", 0.325, 0.5597, 0.1019], ["Al", "2i", 0.3318, 0.7915, 0.3525], ["N", "2i", 0.1144, 0.4171, 0.2202], ["N", "2i", 0.1263, 0.145, 0.9957], ["N", "2i", 0.1507, 0.6324, 0.4716], ["N", "2i", 0.1589, 0.9093, 0.7387], ["N", "2i", 0.3018, 0.7908, 0.1674], ["N", "2i", 0.331, 0.2952, 0.6438], ["N", "2i", 0.3373, 0.0228, 0.4117], ["N", "2i", 0.3488, 0.5686, 0.9075]], "relaxed_in": "r²SCAN", "starting_structure": "a calculated one from the Materials Project"}, "values": {"band_gap_in_HLE17_in_eV": 3.7, "excess_of_the_least_direct_gap_over_the_band_gap_in_HLE17_in_eV": 0.09}, "notes_on_the_results": {"notes": ["Band gap in HLE17, by VASP, on the structure that r²SCAN gave: 3.70 eV, indirect, from a point near k = (0.13, 0.33, 0.5) to the zone-boundary point k = (0.5, 0.5, 0.5). The least direct gap is 3.79 eV, at a point near k = (0.21, 0.4, 0.55). Here k is in the reciprocal axes of the conventional cell.", "Band gap in r²SCAN itself, by our DFT code in the ground state: 3.45 eV, indirect, from a point near k = (0.13, 0.33, 0.5) to the zone-boundary point k = (0.5, 0.5, 0.5)."]}, "run_times": {"this_calculation": ["VASP, HLE17 ground state and band-edge search (36 atoms, 30 k-points): 24 min on 16 vCPUs (Intel Xeon)."]}}